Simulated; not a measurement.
{"formula": "SrPt2AlSi", "space_group": "P4/nmm", "property": "orbital make-up of the electronic states", "method": {"name": "r²SCAN, with Löwdin's projections of the states", "program": "our DFT code", "known_error": "In our tests on 61 crystals, our DFT code and VASP agreed within 0.05 eV on a centre and 1 point on a share nine times in ten, but another choice of orbitals often changes a share by 10 to 60% of itself, and typically moves a centre by 0.1 eV, or by 0.3 for an early metal's d and 0.7 for a metal's p."}, "notes": ["Our DFT code projects the states on free atoms' orbitals, made orthogonal by Löwdin's method, and our own script averages over energy, so counts and shares are approximate.", "A shell's centre is the mean energy of the middle 80% of its filled states, over all its element's atoms, and its marks are the means around their 10% and 90% points. Its count includes its share of the bonds, so a formally empty shell has one too.", "Energies are from the Fermi level, and states are counted down to −12 eV, or −17 for Al 3p and Si 3p. A shell may have gaps between its marks, so its centre is a mean and needn't be a level. Weight in a distant band can pull a mark far out, and the centre too.", "Densities of states are of both spins, and are converged to about 5%, except beside narrow peaks and in dips. Those at the Fermi level are averaged over about 0.1 eV, so beside a steep edge they take in its tail.", "The rest of the states lies in shells that aren't named, such as most elements' outer s, or in no orbital, as between the atoms. Most metals' empty p shells aren't projected on, so their neighbours' counts and shares take in part of that weight.", "The empty d shell of Sr is projected on for the shares, and not for the counts.", "The d shell of Sr is wide enough to take in part of the neighbours' states, so its weight at the Fermi level can be too high.", "These states are calculated without spin–orbit coupling, which would split Pt 5d."], "values": {"filled_shells": {"Pt 5d": {"electrons_per_atom": 9.1, "centre_eV": -3.99, "lower_mark_eV": -5.7, "upper_mark_eV": -2.3}, "Al 3p": {"electrons_per_atom": 2.2, "centre_eV": -3.48, "lower_mark_eV": -7.0, "upper_mark_eV": -0.3}, "Si 3p": {"electrons_per_atom": 3.0, "centre_eV": -3.99, "lower_mark_eV": -6.4, "upper_mark_eV": -0.6}}, "states_at_the_fermi_level_per_eV_per_atom": 0.54, "mean_states_per_eV_per_atom_in_ranges_from_the_fermi_level": {"−1.5 to 0 eV": 0.4, "−0.3 to 0 eV": 0.54, "0 to 0.3 eV": 0.54, "0 to 1.5 eV": 0.42}, "shares_at_the_fermi_level_percent": {"Pt 5d": 25, "Al 3p": 24, "Sr 4d": 19, "Si 3p": 17, "the rest": 14}, "states_at_the_fermi_level_per_eV_per_atom_of_its_element": {"Sr 4d": 0.51, "Pt 5d": 0.34, "Al 3p": 0.64, "Si 3p": 0.47}}, "structure": {"origin_choice": 2, "cell": {"a": 4.28, "c": 10.356}, "sites": [["Sr", "2c", 0.25, 0.25, 0.2446], ["Pt", "2a", 0.75, 0.25, 0], ["Pt", "2c", 0.25, 0.25, 0.6378], ["Al", "2b", 0.75, 0.25, 0.5], ["Si", "2c", 0.25, 0.25, 0.8796]], "relaxed_in": "r²SCAN", "starting_structure": "a calculated one from the Open Quantum Materials Database"}, "ground_state": {"method": "r²SCAN", "program": "our DFT code", "energy_above_hull_meV_per_atom": 68, "magnetic_order": "none"}, "notes_on_the_results": {"notes": ["Within 1.5 eV of the Fermi level the density of states, per eV and atom and averaged over about 0.1 eV, is highest (0.59) at −0.45 eV. It stays above half of that from −0.88 to +1.33 eV. Within 1.5 eV of the Fermi level it is lowest (0.24) at −1.15 eV."]}, "run_times": {"this_property": ["Our DFT code, r²SCAN single point with density of states, 2 runs (10 atoms, 256 k-points, 1,575-point k-mesh for the density of states): 14 to 16 s each on 16 vCPUs (AMD EPYC).", "Of these, the runs added for the analysis of the shells (methods run: r²SCAN) used 3.7 vCPU-minutes.", "Of these, the runs added for the analysis of the Fermi level (methods run: r²SCAN) used 4.3 vCPU-minutes.", "A calculation may also rest on runs that weren't added for it."]}}